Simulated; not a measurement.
{"formula": "Sc2FeZn", "space_group": "P4/mmm", "property": "orbital make-up of the electronic states", "method": {"name": "r²SCAN, with Löwdin's projections of the states", "program": "our DFT code", "known_error": "In our tests on 61 crystals, our DFT code and VASP agreed within 0.05 eV on a centre and 1 point on a share nine times in ten, but another choice of orbitals often changes a share by 10 to 60% of itself, and typically moves a centre by 0.1 eV, or by 0.3 for an early metal's d and 0.7 for a metal's p."}, "notes": ["Our DFT code projects the states on free atoms' orbitals, made orthogonal by Löwdin's method, and our own script averages over energy, so counts and shares are approximate.", "A shell's centre is the mean energy of the middle 80% of its filled states, over all its element's atoms, and its marks are the means around their 10% and 90% points. Its count includes its share of the bonds, so a formally empty shell has one too.", "In our tests against measurement (in arXiv:1505.05245 and arXiv:2007.11150), r²SCAN put the d states of Zn and Cd 1.6 to 3.2 eV too high.", "Energies are from the Fermi level, and states are counted down to −12 eV, or −17 for Sc 3d and Zn 3d. A shell may have gaps between its marks, so its centre is a mean and needn't be a level. Weight in a distant band can pull a mark far out, and the centre too.", "Densities of states are of both spins, and are converged to about 5%, except beside narrow peaks and in dips. Those at the Fermi level are averaged over about 0.1 eV, so beside a steep edge they take in its tail.", "The rest of the states lies in shells that aren't named, such as most elements' outer s, or in no orbital, as between the atoms. Most metals' empty p shells aren't projected on, so their neighbours' counts and shares take in part of that weight.", "The d shell of Sc is wide enough to take in part of the neighbours' states, so its weight in the filled states and at the Fermi level can be too high.", "The remaining notes are on the crystal's structure and ground state.", "r²SCAN puts the magnetic metals Cr, Fe and Co too low in energy beside many of their compounds, so one that has been made can seem unstable, most of all where that element is among its competing phases.", "r²SCAN can give a metal moments that are too large, or that the real one lacks, and can choose the wrong order."], "structure": {"cell": {"a": 3.246, "c": 6.722}, "sites": [["Sc", "2g", 0, 0, 0.2378], ["Fe", "1c", 0.5, 0.5, 0], ["Zn", "1d", 0.5, 0.5, 0.5]], "relaxed_in": "r²SCAN", "starting_structure": "a calculated one, made by putting other elements into a structure from the Materials Project or the Crystallography Open Database and relaxing it with the learned potential PET-OMat"}, "values": {"filled_shells": {"Sc 3d": {"electrons_per_atom": 2.1, "centre_eV": -1.47, "lower_mark_eV": -3.7, "upper_mark_eV": -0.2}, "Fe 3d": {"electrons_per_atom": 6.8, "centre_eV": -2.1, "lower_mark_eV": -3.2, "upper_mark_eV": -0.4}, "Zn 3d": {"electrons_per_atom": 9.9, "centre_eV": -7.22, "lower_mark_eV": -7.4, "upper_mark_eV": -7.1}}, "states_at_the_fermi_level_per_eV_per_atom": 0.92, "mean_states_per_eV_per_atom_in_ranges_from_the_fermi_level": {"−1.5 to 0 eV": 0.97, "−0.3 to 0 eV": 1.06, "0 to 0.3 eV": 0.83, "0 to 1.5 eV": 0.7}, "shares_at_the_fermi_level_percent": {"Sc 3d": 43, "Fe 3d": 36, "the rest": 21}, "states_at_the_fermi_level_per_eV_per_atom_of_its_element": {"Sc 3d": 0.78, "Fe 3d": 1.32, "Zn 3d": 0.014}}, "ground_state": {"method": "r²SCAN", "program": "our DFT code", "energy_above_hull_meV_per_atom": 97, "magnetic_order": "ferromagnetic"}, "notes_on_the_results": {"notes": ["Within 1.5 eV of the Fermi level the density of states, per eV and atom and averaged over about 0.1 eV, is highest (1.26) at −0.70 eV. It stays above half of that from −1.53 to +0.72 eV, which reaches beyond those 1.5 eV. Within 1.5 eV of the Fermi level it is lowest (0.45) at +1.00 eV."]}, "run_times": {"this_property": ["Our DFT code, r²SCAN single point with density of states (4 atoms, 726 k-points, 4,000-point k-mesh for the density of states, spin-polarised): 63 s on 4 vCPUs (Intel Xeon)."]}}